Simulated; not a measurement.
{"formula": "LaY3O6", "space_group": "Ia-3", "property": "Seebeck coefficient against doping and temperature", "of": {"carriers": "holes"}, "method": {"name": "Boltzmann equation at a constant relaxation time, on r²SCAN's bands with spin–orbit coupling", "program": "The DFT code and BoltzTraP2 26.3.1"}, "notes": ["BoltzTraP2 interpolated the bands from 36 k-points that symmetry leaves distinct, and misses further points near the edges by about 2 meV.", "Each mass is that of one parabolic band with as many holes and the same conductivity or Seebeck coefficient.", "While one sign of carrier conducts, the coefficient depends on how the relaxation time changes with energy, and not on its length. The second set of values has scattering in proportion to the density of states, which in doped crystals missed measurements by more, nearly always falling short, and sometimes had the wrong sign.", "Doping only moves the Fermi level in the static crystal's bands, which is crude at 10²¹ per cm³. Phonon drag and polarons are left out, and whether the crystal can be so doped or so heated isn't calculated.", "The remaining notes are on the crystal's structure and ground state.", "The gap in r²SCAN is typically 20 to 30% too narrow, by our tests."], "caution": "Some of these results are doubtful; see the notes after them.", "structure": {"cell": {"a": 10.801}, "sites": [["La", "8a", 0, 0, 0], ["Y", "24d", 0.2787, 0, 0.25], ["O", "48e", 0.1046, 0.1466, 0.6312]], "relaxed_in": "r²SCAN", "starting_structure": "an ordered model of a disordered alloy, made by putting other elements into a structure from the Materials Project or the Crystallography Open Database and relaxing it with the learned potential PET-OMat"}, "values": {"net_doping_per_cm3": [1e+18, 1e+19, 1e+20, 1e+21], "seebeck_coefficient_microvolt_per_K": {"300 K": [709, 511, 314, 127], "600 K": [786, 587, 389, 196], "900 K": [832, 633, 435, 240]}, "seebeck_coefficient_with_scattering_by_density_of_states_microvolt_per_K": {"300 K": [646, 448, 253, 79], "600 K": [742, 544, 346, 158], "900 K": [796, 598, 400, 207]}, "conductivity_over_relaxation_time_1e18_per_ohm_m_s": {"300 K": [0.0067, 0.067, 0.66, 5.4], "600 K": [0.0042, 0.041, 0.41, 3.6], "900 K": [0.0031, 0.031, 0.3, 2.8]}, "fermi_level_below_the_valence_band_top_eV": {"300 K": [-0.15, -0.09, -0.03, 0.04], "600 K": [-0.37, -0.25, -0.13, 0.0], "900 K": [-0.61, -0.43, -0.25, -0.06]}, "conductivity_mass_in_electron_masses": {"300 K": [4.2, 4.2, 4.3, 5.2], "600 K": [6.8, 6.8, 6.9, 7.7], "900 K": [9.2, 9.2, 9.3, 10]}, "seebeck_mass_in_electron_masses": {"300 K": [5.3, 5.3, 5.3, 4.9], "600 K": [4.8, 4.8, 4.8, 4.6], "900 K": [4.6, 4.6, 4.6, 4.5]}, "highest_power_factor_over_relaxation_time_1e10_W_per_m_K2_s": {"300 K": 9.9, "600 K": 14, "900 K": 16}, "doping_at_that_power_factor_per_cm3": {"300 K": 5e+20, "600 K": 1e+21, "900 K": 1e+21}, "seebeck_coefficient_at_that_power_factor_microvolt_per_K": {"300 K": 178, "600 K": 196, "900 K": 240}, "gap_of_these_bands_eV": 4.49}, "ground_state": {"method": "r²SCAN", "program": "dft", "energy_above_hull_meV_per_atom": 26, "magnetic_order": "none"}, "notes_on_the_results": {"notes": ["The bands have a gap of 4.49 eV, against a gap of 4.53 eV without spin–orbit coupling. r²SCAN puts empty f bands too low and filled ones too high, so these results would be unreliable if the narrow f bands of La lay near a band edge, which this calculation doesn't tell.", "Within 0.3 eV of their top, the valence bands have maxima at H (one valley, shared by 2 bands), at Γ (one valley, 0.07 eV lower), at H (one valley, 0.10 eV lower), at Γ (one valley, 0.12 eV lower) and further off at other points. Valleys with a barrier of under 15 meV between them count as one.", "The highest power factor is sought among the dopings of 10¹⁷ to 10²¹ per cm³ that give the coefficient the carriers' own sign, and leave the Fermi level within 0.5 eV of the gap. At 600 and 900 K it is still rising at one of those limits."], "on_the_method": {"known_error": "In our only tests with gaps over 1 eV in r²SCAN, on three oxides and TiCoSb, whose gaps reach 2.2 eV, it fell short of all 14 measured coefficients, typically by a third."}}, "run_times": {"this_property": ["r²SCAN+SOC single point with band energies, 3 runs (40 atoms, 3×3×3 k-mesh): from 30 s (bands at 8 k-points) to 77 s (bands at 37 k-points) on 16 vCPUs (AMD EPYC), summing to 2.4 min.", "BoltzTraP2, band interpolation and Boltzmann transport (40 atoms, 40 bands, 36 irreducible k-points): 5 s on 4 vCPUs (AMD EPYC).", "BoltzTraP2, band interpolation and search for valleys (40 atoms, 40 bands, 36 irreducible k-points): 3 s on 4 vCPUs (AMD EPYC).", "Together these used 39 vCPU-minutes."]}}